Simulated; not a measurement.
{"formula": "K2Au(IO3)5", "space_group": "Cmc2_1", "property": "electric field gradients and quadrupole couplings", "method": {"name": "r²SCAN", "program": "dft", "known_error": "These runs use's own PAW data, which differ from the ground state's."}, "notes": ["The gradients are for atoms at rest. Vzz is the tensor's principal value of largest size. A coupling is the size of eQVzz/h, for the isotope's tabulated quadrupole moment Q (Stone, IAEA, INDC(NDS)-0833, 2021). A site's number counts its element's sites in the structure's order.", "Spin–orbit coupling is left out, which can move the gradients at and beside Au and I. In our tests it moved some heavy elements' by next to nothing, and Bi's in Bi₂Se₃ by over half.", "The remaining notes are on the crystal's structure and ground state.", "In our tests on compounds of Rh, Ir, Pd, Pt or Au with oxygen or a halogen, the gap in r²SCAN was typically 30 to 50% narrower than HSE06's, which may itself be too wide."], "caution": "Some of these results are doubtful; see the notes after them.", "structure": {"cell": {"a": 11.575, "b": 11.733, "c": 11.542}, "sites": [["K", "8b", 0.2301, 0.2383, 0], ["Au", "4a", 0, 0.0119, 0.1127], ["I", "4a", 0, 0.2388, 0.2763], ["I", "4a", 0, 0.256, 0.7199], ["I", "4a", 0, 0.501, 0.991], ["I", "8b", 0.2433, 0.4831, 0.2432], ["O", "4a", 0, 0.1567, 0.5901], ["O", "4a", 0, 0.1821, 0.122], ["O", "4a", 0, 0.3635, 0.919], ["O", "8b", 0.1169, 0.3422, 0.6643], ["O", "8b", 0.1189, 0.4298, 0.4147], ["O", "8b", 0.1206, 0.1582, 0.3307], ["O", "8b", 0.1454, 0.3931, 0.1623], ["O", "8b", 0.1586, 0.1203, 0.8036], ["O", "8b", 0.1715, 0.0159, 0.1057]], "relaxed_in": "r²SCAN", "starting_structure": "a calculated one from the Materials Project"}, "values": {"sites": {"K": {"Vzz_1e21_V_per_m2": -1.43, "asymmetry": 0.53, "isotope": "39K", "quadrupole_coupling_size_MHz": 2.09, "highest_NQR_line_MHz": 1.09}, "Au": {"Vzz_1e21_V_per_m2": 15.6, "asymmetry": 0.12, "Vzz_axis": "at 88° to its shortest bond (to O)", "isotope": "197Au", "quadrupole_coupling_size_MHz": 206, "highest_NQR_line_MHz": 103}, "I1": {"Vzz_1e21_V_per_m2": -55.2, "asymmetry": 0.38, "isotope": "127I", "quadrupole_coupling_size_MHz": 918, "highest_NQR_line_MHz": 268}, "I2": {"Vzz_1e21_V_per_m2": -54.1, "asymmetry": 0.21, "isotope": "127I", "quadrupole_coupling_size_MHz": 900, "highest_NQR_line_MHz": 268}, "I3": {"Vzz_1e21_V_per_m2": -53.5, "asymmetry": 0.1, "isotope": "127I", "quadrupole_coupling_size_MHz": 890, "highest_NQR_line_MHz": 266}, "I4": {"Vzz_1e21_V_per_m2": -56.8, "asymmetry": 0.33, "isotope": "127I", "quadrupole_coupling_size_MHz": 946, "highest_NQR_line_MHz": 278}, "O1": {"Vzz_1e21_V_per_m2": -14.8, "asymmetry": 0.89, "isotope": "17O", "quadrupole_coupling_size_MHz": 9.16, "highest_NQR_line_MHz": 2.47}, "O2": {"Vzz_1e21_V_per_m2": -14.3, "asymmetry": 1.0, "isotope": "17O", "quadrupole_coupling_size_MHz": 8.88, "highest_NQR_line_MHz": 2.35}, "O3": {"Vzz_1e21_V_per_m2": 14.4, "asymmetry": 0.09, "isotope": "17O", "quadrupole_coupling_size_MHz": 8.89, "highest_NQR_line_MHz": 2.66}, "O4": {"Vzz_1e21_V_per_m2": 13.9, "asymmetry": 0.18, "isotope": "17O", "quadrupole_coupling_size_MHz": 8.62, "highest_NQR_line_MHz": 2.57}, "O5": {"Vzz_1e21_V_per_m2": 13.6, "asymmetry": 0.23, "isotope": "17O", "quadrupole_coupling_size_MHz": 8.42, "highest_NQR_line_MHz": 2.5}, "O6": {"Vzz_1e21_V_per_m2": 13.8, "asymmetry": 0.25, "isotope": "17O", "quadrupole_coupling_size_MHz": 8.55, "highest_NQR_line_MHz": 2.53}, "O7": {"Vzz_1e21_V_per_m2": 14.1, "asymmetry": 0.24, "isotope": "17O", "quadrupole_coupling_size_MHz": 8.74, "highest_NQR_line_MHz": 2.59}, "O8": {"Vzz_1e21_V_per_m2": 14.3, "asymmetry": 0.13, "isotope": "17O", "quadrupole_coupling_size_MHz": 8.83, "highest_NQR_line_MHz": 2.64}, "O9": {"Vzz_1e21_V_per_m2": -14.8, "asymmetry": 0.93, "isotope": "17O", "quadrupole_coupling_size_MHz": 9.16, "highest_NQR_line_MHz": 2.45}}}, "ground_state": {"method": "r²SCAN", "program": "dft", "energy_above_hull_meV_per_atom": 0, "magnetic_order": "none"}, "notes_on_the_results": {"notes": ["Among the atoms of Au, Vzz lies along 2 different directions.", "By Löwdin's projections in the DFT code, Au's d orbitals hold 8.98 electrons, and dxy + dx²−y² − (dxz + dyz)/2 − dz² is −0.72, with z along the axis of Vzz. These counts move charge from anions to cations, so they compare only between sites with like neighbours, and to about 0.03 electron. A positive imbalance makes Vzz more positive, but uneven p orbitals, which aren't counted, often outweigh it.", "The gradient at Au is less sure than the known error says. Those of linear gold(I) were 11 to 38% too small, and those of square-planar gold(III) up to 1.9 mm/s off, most of all where the measured one is near zero.", "Where the asymmetry is near 1, Vzz's sign and axis say little."]}, "run_times": {"this_property": ["r²SCAN single point with electric field gradients (46 atoms, 72 k-points): 4.3 min on 4 vCPUs (Intel Xeon).", "r²SCAN single point (46 atoms, 72 k-points): 53 s on 16 vCPUs (AMD EPYC).", "Together these used 31 vCPU-minutes."]}}